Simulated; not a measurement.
{"formula": "CsYCdSe3", "space_group": "Cmcm", "property": "relaxed structure and ground state", "method": {"name": "LAK", "program": "VASP 6.6.1", "in_general": "The crystal is relaxed with density functional theory in VASP, a plane-wave PAW code, using LAK, a meta-GGA functional, with spin. DFT starts from a learned potential's guess (PET-MAD or PET-OMat) where that lies near the starting structure, and from the starting structure too where the guess goes far. A few collinear magnetic orders are tried wherever a moment survives, and the relaxation keeps the starting symmetry unless such an order lowers it. All this is at 0 K, for perfectly ordered crystals, without zero-point energy, spin–orbit coupling, a Hubbard U or long-range dispersion forces. VASP gives the energies, forces and stresses, and our own optimiser moves the atoms and the cell, with the stress corrected for the finite cutoff."}, "structure": {"cell": {"a": 4.34, "b": 16.168, "c": 11.319}, "sites": [["Cs", "4c", 0, 0.2589, 0.25], ["Y", "4a", 0, 0, 0], ["Cd", "4c", 0, 0.5432, 0.25], ["Se", "4c", 0, 0.9423, 0.25], ["Se", "8f", 0, 0.3812, 0.5445]], "relaxed_in": "LAK", "starting_structure": "a measured one from the Crystallography Open Database", "before_relaxation": {"space_group": "Cmcm", "cell": {"a": 4.239, "b": 15.819, "c": 11.064}, "sites": [["Cs", "4c", 0, 0.2576, 0.25], ["Y", "4a", 0, 0, 0], ["Cd", "4c", 0, 0.5423, 0.25], ["Se", "4c", 0, 0.9408, 0.25], ["Se", "8f", 0, 0.3796, 0.5451]]}}, "values": {"volume_Å3_per_atom": 33.09, "density_g_per_cm3": 4.78, "formation_energy_eV_per_atom": -1.569, "band_gap_eV": 2.9, "least_direct_gap_eV": 2.9, "magnetic_order": "none"}, "measured": ["Measured at 153 K: a = 4.239 Å, b = 15.819 Å and c = 11.064 Å (Mitchell et al., Inorganic Chemistry, 2003; COD 4313788). The relaxed volume is 7.0% larger. In the measured cell, the relaxed fractional coordinates put every atom within 0.03 Å of its measured place."], "notes_on_the_results": {"notes": ["Relaxed CsYCdSe₃: space group Cmcm, 12 atoms in the primitive cell, 33.09 Å³ per atom, 4.78 g/cm³", "Neighbours: Cs has 8 Se (2 at 3.67, 2 at 3.88 and 4 at 3.91 Å). Y has 6 Se (4 at 2.94 and 2 at 2.98 Å) [YSe₆ octahedron, angles 85 to 95°]. Cd has 4 Se (2 at 2.63 and 2 at 2.71 Å) [CdSe₄ tetrahedron, angles 106 to 125°]. Se1 has 2 Cd at 2.71 Å, 2 Y at 2.98 Å and 2 Cs at 3.67 Å. Se2 has 1 Cd at 2.63 Å, 2 Y at 2.94 Å and 3 Cs (1 at 3.88 and 2 at 3.91 Å). The shortest Y–Cd distance is 3.63 Å.", "Formation energy: −1.569 eV per atom, from bcc Cs (space group Im-3m), hcp Y (space group P6_3/mmc, ferromagnetic in LAK, unlike the real metal), hcp Cd (space group P6_3/mmc) and trigonal Se (space group P3_121).", "Magnetism: no moments survive from a start with parallel spins.", "Band gap (LAK): 2.90 eV, direct, at Γ."]}, "run_times": {"this_calculation": ["VASP, LAK single point (12 atoms, 20 k-points, spin-polarised, light settings): 5.0 min on 4 vCPUs (Intel Xeon).", "VASP, LAK single point (12 atoms, 81 k-points): 2.6 min on 16 vCPUs (Intel Xeon).", "The learned potential PET-OMat, finite-difference Hessian to precondition DFT's relaxation (12 atoms): 14 s on 4 vCPUs (Intel Xeon).", "VASP, LAK relaxation (12 atoms, 20 k-points, 4 steps): 6.8 min on 16 vCPUs (AMD EPYC).", "VASP, LAK single point with band energies (12 atoms, 24 k-points, bands at 57 k-points): 7.4 min on 16 vCPUs (AMD EPYC).", "Together these used 4.8 vCPU-hours."]}}